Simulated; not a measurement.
{"fragment": "SiH2Cl", "formula": "SiH2Cl", "covered_by": "Ni*, 24 in the cell, or 22.9 a nm²", "face": "δ-Ni₂Si(100)", "about": "Part of a network of reactions for the thermal atomic layer deposition of Ni2Si on itself. The slab was cut from the crystal at rev-vdW-DF2's lattice (a = 5.016, b = 3.715, c = 7.040 Å), and is 6.9 Å thick, with its lowest 44% of atoms held and Ni outermost. In rev-vdW-DF2 it had the lowest surface energy, by only 1 to 3%, of 57 endings of 9 low-index faces that aren't polar, each in its smallest cell, at chemical potentials midway between those of the film's equilibria with its two neighbouring solids. In rev-vdW-DF2's tests of this slab with Cl, CO and an adatom, a finer k-mesh than the energies' moved an energy of adsorption by up to 0.007 eV (0.5%), a wider cell (where the site was the same) by 0.009 eV (0.7%), and more held layers by 0.07 eV (5.0%), where the percentages are of those energies' mean size. The film is taken to be this form of the crystal, though it may grow in another, or be amorphous.", "method": "Plane-wave PAW DFT in our DFT code. rev-vdW-DF2 made the structures and vibrations, from starts that learned potentials proposed, and r²SCAN+rVV10, optB88-vdW and RPBE are single points on those structures. optB88-vdW is close kin to rev-vdW-DF2, so their agreement shows little. RPBE has no dispersion, so it binds large fragments too weakly, to the slab and to each other. A star marks what is adsorbed. Energies are electronic, with no zero-point energy unless they say so. PET-MAD ran with D3 dispersion. The slab is Ni48Si24, with its lowest 32 atoms held, in a cell of 1.05 nm² by 25 Å, with a dipole correction. Its k-mesh is 2×2 shifted for structures and 3×3 for energies, which are extrapolated from a Gaussian smearing of 0.2 eV. Each energy had a search for lower electronic states. rev-vdW-DF2's also tested for a magnet, and the other methods have spin only where it found one. In a bond or a structure the slab's atoms are marked (s) and the layer's (l), and z is from the slab's highest atom under the layer alone. Atoms count as bonded within 1.22 times the sum of their covalent radii plus 0.1 Å, and hollows of different stacking aren't told apart. Wavenumbers are with the slab held still, so by the reduced mass the stretch of a bond to one of its atoms is too low, by up to about half where that atom is much the lighter. The layer is held still too, so the stretch of a heavy atom's bond to one of its light atoms can be several times too low. The layer serves as the surface. Its atoms stay near their places in the lowest arrangement found in which all touch the slab, and none of the slab's moves by over about 1.8 Å. Each energy is taken against that layer alone. Whatever the equation names is added to the whole layer. Whether such a layer would form, or last at a process's temperature, isn't tested here.", "the_layer_alone_in_rev-vdW-DF2": {"copies_by_their_bonds": {"Ni to 1 Ni": 8, "Ni to 3 Ni and 2 Si": 4, "Ni to 3 Ni": 4, "Ni to 1 Ni and 1 Si": 4, "Ni to 4 Ni and 1 Si": 4}, "contacts_of_bonding_length_between_copies": {"Ni–Ni": 72}}, "known_errors": ["Against 9 binding energies of H, O and small molecules on Ru, Rh and Ir, derived from measurements, the mean absolute error was 0.33 eV (29% of the mean size) in rev-vdW-DF2, 0.49 (43%) in r²SCAN+rVV10, 0.33 (29%) in optB88-vdW and 0.29 (25%) in RPBE. In rev-vdW-DF2, all of them were too strong. RPBE's error is mostly that of NH₃ and two alkanes, which it binds too weakly or not at all. In rev-vdW-DF2, 7 differences between them of over 0.2 eV (0.61 on average) were 25% off, and 100% had the right sign. So rev-vdW-DF2 missed our pass mark (0.2 eV and 25%, with differences under 50% off and 85% right in sign). Trends between faces are barely tested. No measured case had a halogen, a precursor or a large ligand, or was on Mo or a compound.", "That check is of clean faces. Among spectators only two values were checked, water's binding among O on Ru and CO's barrier to burning among O on Rh (with 0.44 of a layer, against the measured 0.5), and the mean absolute error was 0.18 eV (20% of the mean size) in rev-vdW-DF2, 0.33 (37%) in r²SCAN+rVV10, 0.18 (21%) in optB88-vdW and 0.27 (30%) in RPBE. These are too few for a pass.", "A lower arrangement may exist. A fragment that is no step's reactant has seldom had such a start.", "Of 161 random states and tops on covered faces, a search twice as long from another seed found one lower by over 0.1 eV for 29 (18%), by 1.12 eV at most, and only a higher one for 25. It found one for 1 of the 2 that had none.", "In 14 random cases with no spin in the narrower cells, VASP's r²SCAN+rVV10 gave the saddles' heights over their two ends within 0.008 eV of this program's on average (1.0% of their mean size), and 0.04 eV at worst."], "search": "The learned potential PET-MAD relaxed 40 starts, and then 16 changes to the lowest. Another learned potential relaxed the lowest again, with more starts. DFT relaxed 5 of the proposed structures.", "reaction": "SiH4(g) + HCl(g) → SiH2Cl* + 1.5 H2(g)", "its_energy_eV": {"covered": {"rev-vdW-DF2": -3.2, "r²SCAN+rVV10": -3.43, "optB88-vdW": -3.09, "RPBE": -2.38, "range": "1.05 eV, 35% of their mean size (0.34 eV without RPBE)", "signs": "agree"}, "clean": {"rev-vdW-DF2": -2.7, "r²SCAN+rVV10": -3.06, "optB88-vdW": -2.51, "RPBE": -1.93}}, "rise_from_the_clean_face_eV": {"rev-vdW-DF2": -0.5, "r²SCAN+rVV10": -0.37, "optB88-vdW": -0.58, "RPBE": -0.44, "range": "0.21 eV, 44% of their mean size (0.21 eV without RPBE)", "signs": "agree"}, "in_rev-vdW-DF2": {"bonded": "Si to 5 Ni; H to 1 Ni (×2); Cl to 1 Ni", "bonded_on_the_clean_face": "Si to 3 Ni and 1 Si; H to 1 Ni (×2)", "bonds_to_the_slab_Å": {"Si1–Ni(l)": [2.25, 2.25, 2.35, 2.42, 2.43], "H2–Ni(l)": [1.59], "H3–Ni(l)": [1.67], "Cl4–Ni(l)": [2.3]}, "own_bonds_Å": {"Si1–H2": 1.7, "Si1–H3": 1.64, "Si1–Cl4": 2.33}, "bader_charge_e": -0.03, "bader_charges_e": {"Si1": 1.52, "H2": -0.44, "H3": -0.51, "Cl4": -0.61}, "work_function_eV": {"the_layer_alone": 4.95, "with_it": 5.05}, "moment_of_the_cell_μB": {"the_layer_alone": 10.81, "with_it": 9.48}, "wavenumbers_cm-1": "77 115 139 251 281 305 400 545 890 1062 1451 1504", "structure_Å": "Si1 0.00 0.00 2.81; H2 1.17 -0.99 3.54; H3 0.40 1.38 3.61; Cl4 -1.69 -0.62 4.29; Ni(l) 0.61 0.33 0.48; Ni(l) -0.02 2.28 2.27; Ni(l) -0.95 -1.51 1.17; Ni(l) -1.64 0.74 1.45; Ni(l) 1.25 -1.75 2.15; Ni(l) -3.05 -0.92 2.47"}, "doubts": ["Some of these results are doubtful; see the notes after them."], "notes_on_the_results": {"doubts": ["SiH2Cl* has a moment in r²SCAN+rVV10 that differs from rev-vdW-DF2's by over 2 μB, so that energy may include the slab's own magnetism.", "The layer alone has a moment in r²SCAN+rVV10 that differs from rev-vdW-DF2's by over 2 μB, so that energy may include the slab's own magnetism."]}, "run_times": ["a search for a fragment's layers with the learned potential PET-MAD (97 atoms): 2,556 s on 16 vCPUs (AMD EPYC).", "anneals by molecular dynamics, and relaxations with a learned potential, and not DFT (96 atoms): 114 s on one shared H100.", "relaxations with a learned potential, and not DFT, 2 runs (96 to 100 atoms): 1 to 7 s each on one shared H100.", "rev-vdW-DF2 relaxation of a slab in our DFT code, 10 runs (96 to 100 atoms): 230 to 465 s each on 16 vCPUs (AMD EPYC, Intel Xeon).", "rev-vdW-DF2 single point on a slab in our DFT code, with a search for lower electronic states, 5 runs (96 to 100 atoms): 254 to 910 s each on 16 vCPUs (AMD EPYC, Intel Xeon).", "a search for a fragment's poses with the learned potential PET-MAD (100 atoms): 229 s on 16 vCPUs (Intel Xeon).", "r²SCAN+rVV10 single point on a slab in our DFT code, with a search for lower electronic states, 2 runs (96 to 100 atoms): 1,243 to 1,324 s each on 16 vCPUs (Intel Xeon).", "optB88-vdW single point on a slab in our DFT code, with a search for lower electronic states, 2 runs (96 to 100 atoms): 752 to 943 s each on 16 vCPUs (Intel Xeon).", "RPBE single point on a slab in our DFT code, with a search for lower electronic states, 2 runs (96 to 100 atoms): 243 to 274 s each on 16 vCPUs (AMD EPYC).", "rev-vdW-DF2 force constants of an adsorbate by finite differences in our DFT code (100 atoms): 849 s on 16 vCPUs (AMD EPYC)."]}